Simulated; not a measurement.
{"formula": "Y6Ge3TeSe2", "space_group": "C2/m", "property": "band gap", "method": {"name": "HSE06, without phonons or spin–orbit coupling, but for the values that name the coupling", "program": "dft", "known_error": "In our tests HSE06 closed several narrow gaps, of up to 0.3 eV, and an optical one of 0.75 eV. A zero can also be false where the real crystal has a lower symmetry."}, "notes": ["The calculation keeps the crystal's symmetry, so it could miss a gap that needs orbitals or charges to order, or atoms to pair."], "structure": {"cell": {"a": 18.239, "b": 4.152, "c": 8.392, "beta": 103.92}, "sites": [["Y", "4i", 0.1638, 0, 0.0918], ["Y", "4i", 0.1743, 0, 0.5774], ["Y", "4i", 0.4975, 0, 0.7686], ["Ge", "2a", 0, 0, 0], ["Ge", "4i", 0.3345, 0, 0.6681], ["Te", "2c", 0, 0, 0.5], ["Se", "4i", 0.3323, 0, 0.1651]], "relaxed_in": "r²SCAN+rVV10", "starting_structure": "a calculated one from the Alexandria database"}, "values": {"band_gap_eV": 0.0, "band_gap_with_spin_orbit_eV": 0.0}, "ground_state": {"method": "r²SCAN+rVV10", "program": "dft", "energy_above_hull_meV_per_atom": 24, "band_gap_eV": 0.0, "band_gap_with_spin_orbit_eV": 0.0, "magnetic_order": "none"}, "notes_on_the_results": {"notes": ["When HSE06 is made self-consistent with spin–orbit coupling, there is still no gap."]}, "run_times": {"this_property": ["HSE06 single point with band energies (12 atoms, 80 k-points, bands at 3 k-points): 32 s on 32 vCPUs (AMD EPYC).", "r²SCAN+SOC single point with band energies (12 atoms, 96 k-points, with a search for the band edges over many further k-points): 34 s on 16 vCPUs (AMD EPYC).", "HSE06+SOC single point with band energies (12 atoms, 80 k-points, bands at 2 k-points): 8.0 min on 16 vCPUs (AMD EPYC).", "r²SCAN single point (12 atoms, 36 k-points): 7 s on 4 vCPUs (AMD EPYC).", "r²SCAN single point (12 atoms, 288 k-points): 13 s on 16 vCPUs (AMD EPYC).", "r²SCAN single point with band energies (12 atoms, 160 k-points, bands at 225 k-points): 16 s on 16 vCPUs (AMD EPYC).", "Together these used 2.7 vCPU-hours."]}}